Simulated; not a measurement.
{"formula": "Y3ScRh", "space_group": "C2/m", "property": "relaxed structure and formation energy", "method": {"name": "r²SCAN", "program": "dft", "known_error": "On alloys and other crystals with few anions or none in our tests, it missed measured formation enthalpies by 0.05 eV per atom and volumes by 1.5% on average. Its competing phases and elements may have used any of our builds. Put on one zero, their energies agreed within 0.13 meV per atom in nine of ten, but about one magnetic run in fifty ended in another state."}, "notes": ["A learned potential took the relaxation's first steps, and DFT finished it. No distortion of lower symmetry was looked for, except any that an order of spins or orbitals brings, so the crystal may be unstable against one.", "The hull is built from a list of measured and predicted phases of these elements, in the same method. Most of those were relaxed by a learned potential and then loosely by DFT, which in a few left the potential's cell as it was.", "In our tests the cohesive energies of 22 transition metals missed by 0.4 eV per atom on average, and a compound carries its elements' errors in proportion.", "The states at the Fermi level are averaged over about 0.1 eV.", "A label such as Y1 counts that element's sites, in the structure's order.", "The formation energy is relative to hcp Y (ferromagnetic in r²SCAN, unlike the real metal; the moments lower that metal by about 40 meV per Y atom), hcp Sc (ferromagnetic in r²SCAN, unlike the real metal; the moments lower that metal by about 40 meV per Sc atom) and fcc Rh.", "Our list of phases has no other structure of this formula, so none was compared."], "caution": "Some of these results are doubtful; see the notes after them.", "values": {"formation_energy_eV_per_atom": -0.359, "energy_above_hull_meV_per_atom": 73, "cohesive_energy_eV_per_atom": 4.73, "band_gap_eV": 0.0, "states_at_fermi_level_per_eV_per_atom": 1.01, "unenhanced_sommerfeld_coefficient_mJ_per_K2_per_mol_of_atoms": 2.38, "density_g_per_cm3": 4.86, "volume_Å3_per_atom": 28.31, "magnetic_order": "ferromagnetic", "kind_of_order_is_decided_in_this_method": false, "net_moment_μB_per_formula_unit": 0.99, "dimensions_of_bonding": 3, "is_polar": false, "nearest_neighbours_Å": {"Sc–Rh": 2.48, "Y–Rh": 2.66}, "neighbours": {"Y1": "2 Rh at 2.66 and 3.14 Å, 1 Sc at 3.29 Å and 7 Y at 3.52 to 3.66 Å", "Y2": "2 Rh at 2.67 and 3.25 Å, 5 Y at 3.41 to 3.66 Å and 3 Sc (1 at 3.57, 1 at 3.63 and 1 at 3.64 Å)", "Sc": "2 Rh at 2.48 and 3.00 Å, 1 Sc at 3.28 Å and 7 Y at 3.29 to 3.64 Å", "Rh": "2 Sc at 2.48 and 3.00 Å and 6 Y (3 at 2.66 to 2.67 and 3 at 3.14 to 3.25 Å)"}, "lowest_mixture_of_other_formulas": [{"formula": "YScRh", "space_group": "Pnma", "share_of_atoms": 0.6, "formation_energy_eV_per_atom": -0.72, "structure_is_by_analogy": true}, {"formula": "Y", "share_of_atoms": 0.4}], "energy_above_that_mixture_meV_per_atom": 73}, "structure": {"cell": {"a": 11.469, "b": 8.584, "c": 8.005, "beta": 134.08}, "sites": [["Y", "4i", 0.0517, 0, 0.2649], ["Y", "8j", 0.2422, 0.3013, 0.2054], ["Sc", "4i", 0.4513, 0, 0.6501], ["Rh", "4i", 0.2574, 0, 0.1392]], "relaxed_in": "r²SCAN", "before_relaxation": {"source": "a calculated one from the Alexandria database", "space_group": "C2/m", "cell": {"a": 11.444, "b": 8.633, "c": 7.916, "beta": 133.68}, "sites": [["Y", "4i", 0.0523, 0, 0.267], ["Y", "8j", 0.2394, 0.3032, 0.2033], ["Sc", "4i", 0.4483, 0, 0.6469], ["Rh", "4i", 0.2582, 0, 0.1398]]}}, "notes_on_the_results": {"notes": ["The magnetic order is undecided, since a rougher run with opposed spins, which are slight within the atomic spheres, ended near or below parallel spins and wasn't followed up. DFT often gives a metal weak moments that the real one lacks, so this one's may not be real."]}, "run_times": {"relaxation_and_ground_state": ["The learned potential PET-MAD, first guess at the structure, which DFT may not use (10 atoms): 12 s on 4 vCPUs (Intel Xeon).", "r²SCAN single point, 2 runs (10 atoms): 12 s (108 k-points, light settings) and 16 s (32 k-points, spin-polarised) on 4 vCPUs (AMD EPYC).", "r²SCAN single point, 12 runs (10 atoms): from 7 s to 35 s (both of those: 108 k-points, spin-polarised, light settings) on 16 vCPUs, summing to 3.3 min.", "r²SCAN relaxation, 2 runs (10 atoms): 21 s (180 k-points, 5 steps) and 28 s (144 k-points, spin-polarised, 6 steps) on 16 vCPUs (AMD EPYC).", "r²SCAN single point with band energies (10 atoms, 288 k-points, bands at 239 k-points, spin-polarised): 44 s on 16 vCPUs (AMD EPYC).", "Together these used 81 vCPU-minutes."]}}